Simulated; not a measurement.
{"property": "adsorption energy", "adsorbate": "SiH2(NEt2)2", "adsorbate_name": "bis(diethylamino)silane", "adsorbate_formula": "C8H22N2Si", "surface": "bare C54-TiSi₂(001)", "series": ["Adsorption of the disubstituted silanes, SiH2X2, on bare C54-TiSi₂(001), changing the group X", "Adsorption of SiH2(NEt2)2 on bare silicides and aluminides, changing the compound"], "definition": "The energy of the slab with one adsorbate, less those of the relaxed clean slab and the free adsorbate, so that a negative one means binding. It has no zero-point, thermal or spin–orbit term.", "method": "Plane-wave PAW DFT, with a dipole correction and Gaussian smearing of 0.2 eV, extrapolated to none. r²SCAN+rVV10 relaxed the slabs at a cutoff of 570 eV with a shifted 2×2 mesh, and their energies are single points with a Γ-centred 3×3 mesh. rev-vdW-DF2, vdW-DF2 and optB88-vdW each relaxed the lowest structure and its references again, with no search of its own (so a looser form may be lower in it) and with the slab scaled to its own lattice, at 510 eV (570 for vdW-DF2 and optB88-vdW). The free adsorbate is in a box, at Γ with 0.01 eV of smearing, relaxed from a conformer that the learned potential OrbMol chose. The DFT code's cutoffs are the middle of a smooth edge, and its single points have its search for lower electronic states. The slab's runs have no spin.", "slab": "The slab was cut from the bulk crystal, with 4 atomic layers. The lowest 2 are held at the bulk's places. Its cell has 32 Ti and 64 Si, and one adsorbate on one side, which is 0.64 per nm².", "search": "The learned potential PET-MAD with D3 and another learned potential proposed poses from 240 starts and 48 further moves. DFT took a few steps in 10 trials, and went on to relax 4. The search was for the whole molecule, and didn't look for its reactions, whose products may lie much lower. Starts were put in contact, so a barrier may lie between the gas and a structure here.", "known_errors": "This sort of face wasn't checked against measurements. On others r²SCAN+rVV10 mostly bound small adsorbates too strongly, with mean errors of 23% for atoms, radicals and CO on bare metals, 31% for other molecules there and 41% on bare conducting compounds. Against the RPA on its own structures, on Cu, Ru, Mo and TiN, r²SCAN+rVV10 bound molecules more strongly by 0.42 eV on average (44%, in 38 cases), and atoms and radicals by 0.45 eV (12%, in 17). rev-vdW-DF2 did so by 21% and 13%. In 70 random cases, two searches that were at least as thorough as this one differed by over 0.05 eV in five (by up to 1.2 eV, or about 50%), and in a sixth only one of them found a minimum with the molecule whole. So a lower structure is missed in a few per cent or more. In 25 cases, 1.3 to 2 times the area moved the energy by 0.02 eV on average (1%), and 0.19 at most. On ten metallic faces two more held layers moved CO's and O's energies by 0.06 eV on average (2%), and by 0.13 at most.", "notes": ["This four-layer slab takes a slight (2×1) distortion, which is calculated and not a measured one.", "The energies here count from a higher, metastable form."], "doubts": ["Some of these results are doubtful; see the notes after them."], "adsorption_energy_eV": {"r²SCAN+rVV10": -1.73, "rev-vdW-DF2": -1.73, "vdW-DF2": null, "optB88-vdW": -1.76}, "why_null": {"vdW-DF2": "The slab doesn't keep its form in that functional, where atoms of the clean one moved by up to 1.0 Å."}, "agreement": "The 3 functionals agree on the sign. They span 0.03 eV, or 2% of r²SCAN+rVV10's value.", "in_r²SCAN+rVV10": {"geometry": {"about": "A bond here is a distance within 0.4 Å of the sum of two covalent radii, or 0.3 Å with H.", "binding": "2 of its N are each bonded to 1 Ti of the surface; its Si is bonded to 1 Si of the surface.", "bonds_to_the_surface": {"adsorbate N (which had bonds to 2 C and 1 Si) to surface Ti": {"ang": [2.19, 2.2], "bond_index_ICOBI": [0.46, 0.46]}, "adsorbate Si (which had bonds to 2 H and 2 N) to surface Si": {"ang": [2.4], "bond_index_ICOBI": [0.78]}}, "height_of_its_lowest_Si_over_the_outermost_Si_and_Ti_ang": 2.27, "its_most_changed_bonds_free_and_adsorbed_ang": {"Si–N": [[1.713, 2.043], [1.711, 2.04]], "C–N": [[1.455, 1.488], [1.458, 1.489], [1.455, 1.485], [1.457, 1.485]], "Si–H": [[1.489, 1.518], [1.491, 1.495]]}, "largest_move_in_the_slab_but_for_H_ang": {"Ti": 0.27}, "shortest_distance_to_its_periodic_images_ang": 4.1}, "parts_of_the_energy_eV": {"straining_the_slab": 0.56, "straining_the_adsorbate": 4.95, "between_its_periodic_images_without_the_slab": -0.01, "joining_the_two_in_those_shapes": -7.23}, "rVV10's_term_within_the_whole_eV": -0.86, "bader_charges_e": {"net_on_the_adsorbate's_atoms": -0.78, "at_its_closest_bonds_before_and_after": {"adsorbate N (which had bonds to 2 C and 1 Si)": [-1.55, -1.35], "surface Ti": [1.23, 1.4], "adsorbate Si (which had bonds to 2 H and 2 N)": [3.02, 2.06], "surface Si": [-0.66, -0.47]}}, "dipole_of_the_free_adsorbate_debye": 1.08, "work_function_clean_and_covered_eV": [3.84, 3.44], "d_band_centre_of_the_clean_site_from_the_fermi_level_eV": {"Ti": 0.97}, "other_relaxed_structures": [{"binding": "Its Si is bonded to 1 Si of the surface; 2 of its N are each bonded to 1 Ti of the surface; 1 of its H is bonded to 1 Si of the surface.", "closest_bonds": ["adsorbate Si (which had bonds to 2 H and 2 N) to surface Si, 2.31 Å", "adsorbate N (which had bonds to 2 C and 1 Si) to surface Ti, 2.44 Å"], "energy_from_the_same_zero_eV": -1.72}, {"binding": "2 of its H are each bonded to 1 Ti of the surface; its Si is bonded to 1 Ti of the surface.", "closest_bonds": ["adsorbate H (which had bonds to 1 Si) to surface Ti, 1.87 Å", "adsorbate Si (which had bonds to 2 H and 2 N) to surface Ti, 2.69 Å"], "energy_from_the_same_zero_eV": -1.62}, {"binding": "2 of its H are each bonded to 1 Ti of the surface; its Si is bonded to 1 Si and 2 Ti of the surface.", "closest_bonds": ["adsorbate H (which had bonds to 1 Si) to surface Ti, 1.90 Å", "adsorbate H (which had bonds to 1 Si) to surface Ti, 1.91 Å"], "energy_from_the_same_zero_eV": -1.57}], "structure": {"about": "In Å, from the slab's nearest atom, with z along the outward normal.", "cell_ang": [[12.547, 0.0, 0.0], [-1.763, 12.492, 0.0], [0.0, 0.0, 30.0]], "adsorbate": ["Si -2.35 -0.54 2.06", "H -1.83 -1.97 1.94", "H -2.59 0.14 3.36", "C -3.76 -2.66 4.34", "C -4.13 -2.71 2.86", "N -4.19 -1.41 2.15", "C -5.06 -0.47 2.90", "C -6.46 -0.96 3.24", "H -2.82 -2.14 4.51", "H -4.53 -2.17 4.95", "H -3.65 -3.68 4.72", "H -3.39 -3.33 2.35", "H -5.08 -3.23 2.74", "H -4.56 -0.19 3.84", "H -5.13 0.46 2.32", "H -6.45 -1.78 3.96", "H -7.00 -1.31 2.35", "H -7.03 -0.14 3.68", "C 0.13 -1.26 4.34", "C 0.42 -1.07 2.86", "N -0.37 -0.02 2.16", "C -0.31 1.25 2.92", "C 1.07 1.78 3.25", "H -0.93 -1.43 4.53", "H 0.43 -0.40 4.95", "H 0.68 -2.13 4.71", "H 1.49 -0.86 2.72", "H 0.23 -2.02 2.35", "H -0.87 2.00 2.35", "H -0.87 1.12 3.86", "H 1.62 1.13 3.94", "H 1.68 1.91 2.36", "H 0.97 2.75 3.74"], "nearest_atoms_of_the_slab": ["Ti 0.00 0.00 0.00", "Ti -4.51 -1.67 -0.01", "Si -1.77 -2.37 -0.27", "Si -2.74 0.60 -0.02", "Si 1.78 2.00 -0.26", "Si -7.23 -1.14 -0.27", "Si -5.26 0.84 -0.28", "Si -0.97 2.61 -0.21", "Si 0.78 -2.49 -0.28", "Si -3.61 -4.32 -0.20", "Si 2.71 -0.49 -0.21", "Si -6.30 -3.66 -0.22", "Ti -0.86 -4.78 -0.26", "Ti -9.07 -3.14 -0.26", "Ti 0.95 4.59 -0.25", "Si 3.65 3.91 -0.26"]}}, "as_the_other_functionals_relaxed_it": {"rev-vdW-DF2": {"lattice_longer_by_percent": 0.6, "bond_from_its_N_to_Ti_ang": 2.19}, "optB88-vdW": {"lattice_longer_by_percent": 1.0, "bond_from_its_N_to_Ti_ang": 2.21}}, "orbital_levels_from_the_vacuum_eV": {"about": "An empty level within 1.2 eV of the vacuum is left out.", "r²SCAN+rVV10": {"free_adsorbate": {"highest_filled": -4.99}}}, "notes_on_the_results": {"doubts": ["It counts as whole, but has 2 Si–N bonds stretched by over 18%, and so has gone part of the way to a reaction."]}, "runs_below": "They are those on the slab with its adsorbate, and any that ran out of memory. The references' had like inputs, and are left out with their warnings. The first steps were stopped after six on purpose, which the DFT code can call a failure.", "run_times": ["relaxations with a learned potential, and not DFT (129 atoms): 17 s on one shared H100.", "search for poses with the learned potential PET-MAD-S 1.6.0 and D3 (129 atoms): 2,484 s on 16 vCPUs (AMD EPYC).", "r²SCAN+rVV10 first steps from several poses in the DFT code, 3 runs (129 atoms): 1,064 to 3,044 s each on 8 vCPUs (Intel Xeon).", "r²SCAN+rVV10 relaxation, 4 runs (129 atoms): 392 to 2,060 s each on 8 vCPUs (AMD EPYC, Intel Xeon).", "r²SCAN+rVV10 single point, 4 runs (129 atoms): 270 to 630 s each on 16 vCPUs (AMD EPYC, Intel Xeon).", "rev-vdW-DF2 relaxation (129 atoms): 839 s on 8 vCPUs (Intel Xeon).", "rev-vdW-DF2 single point (129 atoms): 81 s on 16 vCPUs (AMD EPYC).", "vdW-DF2 relaxation (129 atoms): 5,830 s on 8 vCPUs (Intel Xeon).", "vdW-DF2 single point (129 atoms): 119 s on 16 vCPUs (AMD EPYC).", "optB88-vdW relaxation (129 atoms): 547 s on 8 vCPUs (AMD EPYC).", "optB88-vdW single point (129 atoms): 84 s on 16 vCPUs (AMD EPYC)."]}